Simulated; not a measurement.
{"material": "amorphous SiO₂/largely crystalline HfO₂ with an oxide layer of 75% Ba and 25% Ge", "family": "dipole layers between amorphous silica and largely crystalline hafnia", "design": {"dopant": "Ba", "codopant": "Ge", "share": 25}, "added_cations_1e14_per_cm2": {"Ba": 5.44, "Ge": 1.81}, "method": "Learned potentials made this structure. NEP89 quenched the two films, and PET-MAD relaxed them, and then, with every mass set to 25 u, melted the middle of the stack at 5000 K, held it at 3200 K for 4.5 ps, cooled it to 1400 K in 9 ps and then to 100 K, and relaxed it. r²SCAN at 500 eV (PAW, Γ point, dipole correction) then relaxed it for up to 12 steps, towards 0.12 eV/Å. Atoms tagged 0 stayed where the potentials put them, and those tagged 2 moved as one body. The undoped stacks' and crystalline oxides' values were calculated beforehand in the DFT code, with the same PAW files. A threshold shift is the vacuum step of a blank, which is the same stack with a layer of HfO₂, less this stack's.", "check_against_measurements": "This method missed its check: for six elements, differences between mean shifts were 0.32 V off, where 0.25 was allowed and predicting no change gives 0.44. That supports a large change's direction, and not its size. The other quantities are unchecked. No measured shift was compared for Ba. No measured shift was compared for Ge.", "limits": "There is no silicon channel, gate metal or fixed charge, and the layer was put at the interface by hand. The potentials have no explicit long-range electrostatics. PET-MAD's energies favour large dipoles more than r²SCAN's do, so it probably exaggerates differences between layers. The slab's free faces can set its gap. The melt's height is fixed by an assumed volume for each oxide, which the added thickness mostly repeats.", "note": "This is one small glass. Its step scatters from glass to glass by 0.6 to 1.2 V, depending on the layer, so only the mean of many is a prediction. A state's shares are as the DFT code divides it among the atoms, and another division would give other shares.", "zero_of_the_shifts": "The blank only adds HfO₂ to HfO₂, which should shift nothing, yet its vacuum step lies 0.26 ± 0.05 V from that of the stack with no layer, for an unknown cause. So the zero of these shifts is unsure by about that much, and those from the blank were mostly more negative than the measured ones.", "threshold_shift_of_all_cells_V": {"mean": -1.152, "standard_error": 0.093, "cells": 126, "mean_from_the_stack_with_no_layer": -0.889}, "r2SCAN": {"vacuum_step_hafnia_less_silica_eV": -0.617, "slab_gap_eV": 3.975, "highest_filled_state_shares": {"Si": 0.0, "O": 0.95, "Hf": 0.04, "Ba": 0.01, "Ge": 0.0}, "lowest_empty_state_shares": {"Si": 0.05, "O": 0.61, "Hf": 0.11, "Ba": 0.17, "Ge": 0.06}, "threshold_shift_V": -0.756, "largest_force_left_eV_per_angstrom": 0.659, "dopants": {"Ba": {"effective_coordination_number": 5.73, "oxygen_bond_angstrom": 2.738, "share_of_its_oxygens_on_Si": 0.45, "share_of_its_oxygens_on_Hf": 0.74}, "Ge": {"effective_coordination_number": 3.95, "oxygen_bond_angstrom": 1.762, "share_of_its_oxygens_on_Si": 0.0, "share_of_its_oxygens_on_Hf": 0.88}}, "Si_O_Si_bridges": 41, "oxygens_on_one_Si": 14, "O_O_bonds": 0}, "structure_from_the_learned_potentials": {"cell_angstrom": [10.5, 10.5, 30.0], "elements": "Si Si Si O Si O Si O O O O Si Si Si Si O O Si O Si Si O O Si O Si O O Si O O Si O Si O Si Si O Si Si Si O O O O O O O O Si O O O O Si O O O O O O O O O O O O O O O O O O Hf Hf O O O O O O O O O Hf O O O O O O O O Hf O O O Hf O Hf O O Hf O Hf Hf Hf O O O Hf O O Hf Hf O O Hf O O Hf Hf O O O Hf Hf O O Hf Hf O Hf O O O O Hf Hf O O Hf O O O Ba O O Ba O Ba O O Ba Ge Ge O O Ba O O Ba", "tags": "101111000111011101011101101001101000010001110000010101001001000001010111211112112111222122212111221211221122222222112222112121111211212112121221111111111111111111", "positions_angstrom": [[3.355, 6.013, 11.451], [4.583, 10.281, 6.415], [7.305, 6.818, 11.237], [0.846, 0.711, 11.436], [0.808, 5.409, 19.649], [8.272, 3.746, 10.36], [7.96, 3.932, 8.8], [3.571, 0.845, 5.657], [2.392, 4.998, 7.919], [0.516, 5.185, 14.202], [6.134, 6.844, 10.059], [9.999, 5.741, 15.378], [2.43, 1.911, 6.174], [2.458, 0.692, 11.386], [4.494, 2.984, 10.937], [2.951, 0.411, 9.904], [4.439, 0.126, 8.018], [0.409, 5.896, 12.707], [9.932, 1.533, 7.673], [8.464, 4.182, 11.907], [10.02, 10.342, 11.054], [4.031, 7.25, 12.341], [4.771, 2.489, 9.196], [3.634, 8.684, 13.134], [4.176, 4.58, 11.327], [3.667, 1.329, 8.819], [3.2, 6.524, 9.945], [2.744, 3.464, 5.746], [8.448, 7.494, 6.972], [9.209, 10.034, 12.422], [4.908, 9.307, 13.898], [3.612, 7.319, 6.702], [1.943, 5.676, 12.172], [7.721, 10.218, 6.233], [0.664, 5.128, 6.053], [2.115, 6.365, 8.75], [6.062, 6.389, 8.44], [2.417, 5.086, 19.758], [2.249, 4.91, 6.294], [8.604, 1.15, 8.527], [9.87, 1.815, 6.069], [3.084, 2.212, 11.646], [8.736, 6.917, 10.498], [10.345, 7.398, 12.816], [9.361, 3.34, 5.732], [0.924, 1.578, 5.604], [7.606, 2.42, 8.342], [9.434, 7.773, 8.249], [8.337, 8.736, 5.931], [9.983, 7.547, 9.708], [4.711, 6.505, 7.58], [5.702, 2.417, 11.74], [7.852, 10.403, 7.846], [10.472, 8.973, 10.311], [9.651, 4.77, 6.475], [9.295, 4.494, 8.048], [0.705, 6.498, 9.542], [6.132, 10.405, 5.888], [3.072, 6.178, 5.646], [8.294, 3.11, 13.06], [4.128, 8.732, 6.116], [7.008, 7.414, 7.665], [8.808, 6.131, 6.141], [6.715, 4.896, 8.43], [2.352, 7.602, 7.711], [10.334, 5.196, 20.882], [8.712, 0.802, 5.49], [3.126, 9.97, 12.22], [2.51, 1.845, 7.801], [8.995, 0.704, 10.068], [7.301, 5.388, 12.06], [9.944, 4.883, 11.907], [8.643, 1.67, 24.437], [7.049, 8.167, 17.979], [5.369, 10.408, 19.923], [2.414, 8.353, 14.122], [7.201, 0.926, 20.196], [8.612, 3.421, 22.482], [1.525, 9.279, 17.244], [8.635, 6.707, 17.805], [0.958, 8.656, 24.51], [4.77, 8.772, 20.843], [7.417, 9.983, 14.664], [4.994, 5.144, 20.869], [4.767, 5.158, 22.966], [8.646, 8.663, 24.446], [8.61, 10.41, 22.49], [9.66, 1.76, 20.85], [5.887, 3.412, 22.67], [3.397, 1.663, 24.449], [8.615, 6.92, 22.481], [4.749, 1.722, 20.804], [0.642, 6.915, 22.681], [3.664, 3.424, 20.291], [8.802, 9.288, 18.086], [0.17, 0.169, 19.201], [3.398, 8.654, 24.437], [7.356, 6.912, 24.063], [1.967, 2.451, 20.143], [10.022, 5.167, 22.968], [4.513, 3.333, 18.401], [7.248, 7.925, 12.425], [7.351, 3.416, 24.063], [3.363, 6.892, 22.489], [6.529, 6.464, 20.538], [1.442, 9.716, 15.171], [10.023, 8.662, 22.98], [3.357, 10.415, 22.492], [3.358, 3.403, 22.483], [3.396, 5.15, 24.443], [10.023, 1.664, 22.975], [0.956, 1.664, 24.505], [0.953, 5.164, 24.501], [7.354, 10.414, 24.071], [5.651, 9.978, 15.752], [5.917, 9.914, 17.95], [0.635, 3.414, 22.684], [2.107, 10.41, 24.08], [6.207, 8.66, 24.494], [0.636, 10.411, 22.697], [7.955, 2.773, 20.53], [8.848, 8.499, 13.807], [6.202, 5.163, 24.492], [1.599, 1.68, 17.399], [8.643, 5.171, 24.433], [10.332, 8.022, 17.604], [8.569, 4.647, 17.966], [4.363, 4.167, 15.773], [7.618, 4.802, 19.924], [2.106, 6.906, 24.073], [8.93, 10.067, 20.113], [3.45, 10.439, 16.043], [4.766, 1.664, 22.972], [9.991, 8.708, 20.926], [6.204, 1.669, 24.496], [0.472, 6.638, 16.304], [7.276, 8.479, 20.042], [4.774, 8.658, 22.97], [0.409, 2.136, 19.08], [5.882, 10.413, 22.686], [0.176, 4.382, 18.502], [2.107, 3.41, 24.071], [5.888, 6.908, 22.672], [9.396, 4.414, 16.078], [5.83, 6.715, 18.729], [3.563, 6.064, 17.688], [10.062, 9.062, 15.364], [8.768, 2.71, 18.676], [8.874, 1.77, 15.081], [3.473, 10.495, 19.027], [2.408, 3.031, 14.407], [6.038, 8.017, 16.188], [0.841, 6.968, 19.002], [6.595, 0.179, 12.017], [2.596, 0.256, 17.584], [5.376, 3.168, 16.854], [5.806, 1.615, 16.111], [1.038, 0.964, 14.501], [6.323, 5.733, 14.58], [6.865, 4.147, 16.941], [8.746, 6.635, 14.785], [2.046, 8.915, 20.624]]}, "structure_after_r2SCAN": {"cell_angstrom": [10.5, 10.5, 30.0], "elements": "Si Si Si O Si O Si O O O O Si Si Si Si O O Si O Si Si O O Si O Si O O Si O O Si O Si O Si Si O Si Si Si O O O O O O O O Si O O O O Si O O O O O O O O O O O O O O O O O O Hf Hf O O O O O O O O O Hf O O O O O O O O Hf O O O Hf O Hf O O Hf O Hf Hf Hf O O O Hf O O Hf Hf O O Hf O O Hf Hf O O O Hf Hf O O Hf Hf O Hf O O O O Hf Hf O O Hf O O O Ba O O Ba O Ba O O Ba Ge Ge O O Ba O O Ba", "tags": "101111000111011101011101101001101000010001110000010101001001000001010111211112112111222122212111221211221122222222112222112121111211212112121221111111111111111111", "positions_angstrom": [[3.358, 5.934, 11.424], [4.583, 10.281, 6.415], [7.317, 6.762, 11.195], [0.896, 0.601, 11.459], [0.938, 4.441, 19.506], [8.259, 3.702, 10.352], [7.96, 3.932, 8.8], [3.571, 0.845, 5.657], [2.392, 4.998, 7.919], [0.567, 5.143, 14.177], [6.113, 6.816, 10.051], [9.985, 5.601, 15.339], [2.43, 1.911, 6.174], [2.505, 0.609, 11.362], [4.534, 2.926, 10.919], [2.9, 0.386, 9.841], [4.439, 0.126, 8.018], [0.43, 5.792, 12.656], [9.932, 1.533, 7.673], [8.458, 4.136, 11.893], [10.015, 10.319, 11.057], [3.962, 7.163, 12.331], [4.771, 2.489, 9.196], [3.617, 8.604, 13.105], [4.194, 4.514, 11.295], [3.667, 1.329, 8.819], [3.204, 6.482, 9.933], [2.744, 3.464, 5.746], [8.448, 7.494, 6.972], [9.182, 10.072, 12.413], [4.939, 9.072, 13.885], [3.612, 7.319, 6.702], [1.955, 5.509, 12.118], [7.721, 10.218, 6.233], [0.664, 5.128, 6.053], [2.115, 6.365, 8.75], [6.062, 6.389, 8.44], [2.524, 4.116, 19.707], [2.249, 4.91, 6.294], [8.604, 1.15, 8.527], [9.87, 1.815, 6.069], [3.12, 2.144, 11.595], [8.726, 6.747, 10.402], [10.376, 7.286, 12.671], [9.361, 3.34, 5.732], [0.924, 1.578, 5.604], [7.606, 2.42, 8.342], [9.434, 7.773, 8.249], [8.337, 8.736, 5.931], [9.962, 7.496, 9.71], [4.711, 6.505, 7.58], [5.724, 2.375, 11.756], [7.852, 10.403, 7.846], [10.404, 8.924, 10.33], [9.651, 4.77, 6.475], [9.295, 4.494, 8.048], [0.708, 6.478, 9.534], [6.132, 10.405, 5.888], [3.072, 6.178, 5.646], [8.255, 3.108, 13.082], [4.128, 8.732, 6.116], [7.008, 7.414, 7.665], [8.808, 6.131, 6.141], [6.715, 4.896, 8.43], [2.352, 7.602, 7.711], [10.378, 4.106, 20.66], [8.712, 0.802, 5.49], [3.338, 9.927, 12.11], [2.51, 1.845, 7.801], [9.048, 0.715, 10.046], [7.32, 5.355, 12.052], [9.974, 4.744, 11.891], [8.768, 0.697, 24.276], [7.174, 7.494, 17.844], [5.574, 9.48, 19.908], [2.297, 8.473, 13.997], [7.314, 0.217, 20.124], [8.738, 2.448, 22.321], [1.827, 8.3, 17.223], [8.718, 6.026, 18.049], [1.083, 7.683, 24.349], [4.958, 7.656, 20.716], [7.477, 9.679, 14.579], [5.07, 4.227, 20.689], [4.892, 4.185, 22.806], [8.771, 7.689, 24.285], [8.735, 9.436, 22.329], [9.824, 0.778, 20.657], [6.012, 2.438, 22.509], [3.522, 0.69, 24.288], [8.741, 5.947, 22.32], [4.832, 0.785, 20.691], [0.768, 5.941, 22.52], [3.764, 2.464, 20.12], [8.858, 8.625, 17.976], [0.332, -0.914, 19.056], [3.523, 7.68, 24.276], [7.482, 5.938, 23.902], [2.09, 1.474, 19.819], [10.148, 4.193, 22.807], [4.628, 2.507, 18.28], [7.323, 7.943, 12.276], [7.476, 2.443, 23.902], [3.489, 5.919, 22.328], [6.468, 5.585, 20.351], [1.498, 9.816, 15.238], [10.148, 7.688, 22.818], [3.482, 9.442, 22.331], [3.483, 2.429, 22.322], [3.521, 4.176, 24.282], [10.148, 0.691, 22.814], [1.081, 0.691, 24.344], [1.078, 4.191, 24.34], [7.479, 9.44, 23.91], [5.772, 9.481, 15.734], [6.024, 9.265, 17.907], [0.76, 2.441, 22.523], [2.233, 9.436, 23.919], [6.332, 7.686, 24.333], [0.761, 9.438, 22.536], [8.157, 1.995, 20.344], [8.912, 8.394, 13.742], [6.327, 4.189, 24.331], [1.6, 0.461, 17.206], [8.768, 4.197, 24.272], [10.545, 7.487, 18.015], [8.762, 3.995, 17.889], [4.503, 3.677, 15.763], [7.642, 3.962, 19.776], [2.231, 5.932, 23.912], [8.99, 9.259, 20.092], [3.688, 9.822, 16.148], [4.891, 0.69, 22.811], [10.06, 7.755, 20.692], [6.329, 0.696, 24.335], [0.373, 6.424, 16.376], [7.324, 7.953, 19.928], [4.899, 7.684, 22.809], [0.488, 1.094, 18.873], [6.007, 9.44, 22.525], [0.389, 3.597, 18.193], [2.232, 2.437, 23.91], [6.014, 5.935, 22.511], [9.326, 4.232, 15.904], [5.88, 6.023, 18.553], [3.526, 5.41, 17.667], [10.144, 9.27, 15.076], [9.014, 1.95, 18.516], [8.968, 1.424, 14.867], [3.617, 9.458, 19.146], [2.52, 3.121, 14.088], [6.28, 7.492, 16.042], [1.048, 6.038, 19.043], [6.495, 0.024, 12.105], [2.814, -0.789, 17.679], [5.498, 2.566, 16.75], [5.95, 1.081, 15.942], [1.321, 1.018, 14.367], [6.628, 5.095, 14.637], [7.044, 3.437, 16.902], [8.808, 6.557, 14.735], [2.254, 7.827, 20.63]]}, "run_times": ["melt and quench of 2 cells with the learned potential PET-MAD, 64 runs (162 atoms): 2,371 to 5,927 s each on 4 vCPUs (AMD EPYC, Intel Xeon).", "r²SCAN relaxation, 126 runs (162 atoms): 121 to 983 s each on 16 vCPUs (AMD EPYC, Intel Xeon).", "HSE06 single point, 4 runs (162 atoms): 377 to 1,024 s each on 16 vCPUs (AMD EPYC, Intel Xeon).", "r²SCAN relaxation (162 atoms): 635 s on 16 vCPUs (AMD EPYC)."]}